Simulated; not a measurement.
{"formula": "K3Pb2NpS6", "space_group": "C2/m", "property": "refractive index and optical absorption", "method": {"name": "r²SCAN+rVV10 by independent particles, moved to HSE06's gap, without excitons, local fields, phonons or spin–orbit coupling", "program": "dft", "known_error": "We have no test on magnets, and in our tests on 54 other crystals with direct gaps over 1.2 eV, it missed the refractive index measured below the gap by 3% on average."}, "notes": ["In a magnet one shift for all transitions is crude, and those within an ion's own shell, which colour many such crystals, are missing. With Pb and Np, spin–orbit coupling could lower the edge by anything from almost nothing to about 1.2 eV, and no value from this spectrum is corrected for that. If p, d or f levels of Pb and Np form a band edge, spin–orbit coupling mixes them, which can brighten a weak or forbidden transition, though not one that parity forbids, and can shrink the spread between polarisations. r²SCAN+rVV10 misplaces the f levels of Np, so the transitions from or to them are unreliable.", "Spin–orbit coupling, which is left out, splits a partly filled f shell, and may change the gap and this spectrum markedly.", "The onsets share the error of HSE06's gap. We have no test on such magnets, and in our tests on four magnetic dioxides of actinides HSE06 missed the measured gap by 0.3 eV on average.", "The remaining notes are on the crystal's structure and ground state.", "A partly filled 5f shell has several states in r²SCAN, and a calculation can end in one that is up to 0.1 eV per atom above the lowest, with another gap and another ranking of the magnetic orders.", "The ground state's moments on neptunium are the spins alone, without the orbital moments that spin–orbit coupling brings. The real moments on neptunium, and their order, may be quite different, or they may vanish.", "r²SCAN puts the filled 5f levels of neptunium too high and the empty ones too low, so the real gap may be much wider than r²SCAN's.", "With spin–orbit coupling a gap in r²SCAN+rVV10 is usually too narrow, so it needn't be nearer the real one than the gap without.", "r²SCAN+rVV10 can choose the wrong magnetic order, or give one to a crystal that really has none."], "values": {"refractive_index_at_long_wavelengths": 2.53, "electronic_permittivity": 6.4, "refractive_index_at_589_nm": 2.73, "refractive_index_at_589_nm_by_polarisation": {"at 43° from c": 2.5, "at 24° from a": 2.7, "at 3° from b": 2.98}, "birefringence_at_long_wavelengths": 0.355, "birefringence_at_589_nm": 0.479, "abbe_number": null, "onset_of_direct_absorption_at_1_per_μm_eV": 1.47, "onset_above_band_gap_eV": 0.04, "onset_of_direct_absorption_at_10_per_μm_eV": 2.35, "direct_absorption_at_589_nm_per_μm": 5.7, "efficiency_of_an_ideal_solar_cell_0.5_μm_thick_by_direct_absorption_percent": 30.7}, "structure": {"cell": {"a": 7.289, "b": 12.548, "c": 7.525, "beta": 108.58}, "sites": [["K", "2a", 0, 0, 0], ["K", "4g", 0, 0.3241, 0], ["Pb", "4h", 0, 0.1675, 0.5], ["Np", "2d", 0, 0.5, 0.5], ["S", "4i", 0.2716, 0, 0.7079], ["S", "8j", 0.2218, 0.3491, 0.7097]], "relaxed_in": "r²SCAN+rVV10", "starting_structure": "a calculated one from the Alexandria database"}, "ground_state": {"method": "r²SCAN+rVV10", "program": "dft", "energy_above_hull_meV_per_atom": 0, "magnetic_order": "antiferromagnetic"}, "notes_on_the_results": {"notes": ["Every transition is moved up by 0.59 eV, which makes the least direct gap 1.43 eV, as in HSE06. That is also its band gap.", "The transition across r²SCAN+rVV10's least direct gap is forbidden or nearly so: its Kane energy 2|p|²/m is under 0.01 eV. The first transition at that point whose mean Kane energy is 1 eV or more lies 2.73 eV higher.", "Some polarisation reaches 1 per μm at 1.45 eV, and at 2.19 eV all of them do, a spread of 0.74 eV. The first polarisation lies at 35° from a and the last nearly perpendicular to the ab plane, 90° apart. In between, the strongest absorption falls back to 1.7 per μm, at 1.66 eV.", "Up to 8 eV, the mean ε₂, smoothed by 0.1 eV, has peaks of 2.7 at 2.6 eV and 10 at 5.2 eV.", "Light of 589 nm lies above the direct gap, so the index there is the real part of a complex one, which we haven't tested and which can change fast with the wavelength. The mean index doesn't rise from 656 nm to 486, where it is 2.76 and 2.71, so it has no Abbe number.", "Sunlight (AM1.5G) offers 31.5 mA/cm² above the band gap of 1.43 eV, of which a film 500 nm thick on a mirror, with no reflection at its front, absorbs 29.4. With only the radiative loss of a perfect absorber with that gap, a film's efficiency would be 30.7%."]}, "run_times": {"this_property": ["HSE06 single point with band energies, 2 runs (24 atoms, 12 k-points, bands at 7 k-points, spin-polarised): 13 to 29 min each on 32 vCPUs.", "PBEsol+U single point, 2 runs (24 atoms, 4 k-points, spin-polarised): 20 s to 3.7 min each on 4 vCPUs (Intel Xeon).", "PBEsol+U search for the lowest filling of the orbitals (24 atoms, 4 k-points, spin-polarised, light settings): 4.0 min on 4 vCPUs (Intel Xeon).", "r²SCAN+rVV10 single point with independent-particle optics, 2 runs (24 atoms, 72 k-points, spin-polarised): 4.8 min (1 k-point for the optics, 61 empty bands) and 69 min (141 empty bands, k·p interpolation between the k-points) on 16 vCPUs (Intel Xeon).", "Together these used 43 vCPU-hours."]}}